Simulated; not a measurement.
{"formula": "CaNi2SiP", "space_group": "P4/nmm", "property": "plasma frequency and Fermi velocity", "method": {"name": "r²SCAN", "program": "The DFT code and BoltzTraP2 26.3.1", "known_error": "In our tests on 28 metals, its plasma frequencies missed the measured ones by 13% in the median and were mostly too high, most of all in the magnets Fe and FeSn, at 1.7 and 2.6 times the measured."}, "notes": ["BoltzTraP2 interpolated the bands from 2268 irreducible k-points. The sums over the Fermi surface are at 300 K, without spin–orbit coupling. The plasma frequency is Drude's, unscreened. All electrons are taken to have one mean free path λ, which isn't calculated. Correlations that make electrons heavier are left out."], "structure": {"origin_choice": 2, "cell": {"a": 3.87, "c": 9.582}, "sites": [["Ca", "2c", 0.25, 0.25, 0.2447], ["Ni", "2a", 0.75, 0.25, 0], ["Ni", "2c", 0.25, 0.25, 0.6328], ["Si", "2b", 0.75, 0.25, 0.5], ["P", "2c", 0.25, 0.25, 0.8701]], "relaxed_in": "r²SCAN", "starting_structure": "a calculated one, made by putting other elements into a structure from the Materials Project or the Crystallography Open Database and relaxing it with the learned potential PET-OMat"}, "values": {"plasma_frequency_eV": 4.91, "rms_fermi_velocity_1e5_m_per_s": 5.01, "resistivity_times_mean_free_path_1e-16_ohm_m2": 10.7, "lowest_plasma_frequency_eV": 4.84, "highest_plasma_frequency_eV": 4.94, "resistivity_times_mean_free_path_along_best_axis_1e-16_ohm_m2": 10.3, "resistivity_times_mean_free_path_along_worst_axis_1e-16_ohm_m2": 11.6}, "ground_state": {"method": "r²SCAN", "program": "dft", "energy_above_hull_meV_per_atom": 13, "magnetic_order": "none"}, "notes_on_the_results": {"notes": ["The plasma frequency is 4.94 eV in the ab plane and 4.84 along c, with a root mean square of 4.91. On their own k-mesh, these sums have 0.53 states per eV and atom at the Fermi level.", "The resistivity times λ is 10.3 × 10⁻¹⁶ Ω m² in the ab plane and 11.6 along c, with a harmonic mean of 10.7."]}, "run_times": {"this_property": ["r²SCAN single point with band energies (10 atoms, 294 k-points, bands at 60 k-points): 16 s on 4 vCPUs (AMD EPYC).", "r²SCAN single point with band energies, 9 runs (10 atoms, 294 k-points): from 9 s (bands at 147 k-points) to 22 s (bands at 1,134 k-points) on 16 vCPUs (AMD EPYC), summing to 2.1 min.", "BoltzTraP2, band interpolation and Boltzmann transport, 5 runs (10 atoms, 7 bands): from 7 s (60 irreducible k-points) to 51 s (2,268 irreducible k-points) on 4 vCPUs (AMD EPYC), summing to 87 s.", "Together these used 41 vCPU-minutes."]}}